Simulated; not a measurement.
{"formula": "La5Zn4In", "space_group": "P4/mmm", "property": "orbital make-up of the electronic states", "method": {"name": "r²SCAN, with Löwdin's projections of the states", "program": "our DFT code", "known_error": "In our tests on 61 crystals, our DFT code and VASP agreed within 0.05 eV on a centre and 1 point on a share nine times in ten, but another choice of orbitals often changes a share by 10 to 60% of itself, and typically moves a centre by 0.1 eV, or by 0.3 for an early metal's d and 0.7 for a metal's p."}, "notes": ["Our DFT code projects the states on free atoms' orbitals, made orthogonal by Löwdin's method, and our own script averages over energy, so counts and shares are approximate.", "A shell's centre is the mean energy of the middle 80% of its filled states, over all its element's atoms, and its marks are the means around their 10% and 90% points. Its count includes its share of the bonds, so a formally empty shell has one too.", "In our tests against measurement (in arXiv:1505.05245 and arXiv:2007.11150), r²SCAN put the d states of Zn and Cd 1.6 to 3.2 eV too high.", "Energies are from the Fermi level, and states are counted down to −12 eV, or −17 for La 5d, Zn 3d, In 5s and In 5p. A shell may have gaps between its marks, so its centre is a mean and needn't be a level. Weight in a distant band can pull a mark far out, and the centre too.", "Densities of states are of both spins, and are converged to about 5%, except beside narrow peaks and in dips. Those at the Fermi level are averaged over about 0.1 eV, so beside a steep edge they take in its tail.", "The rest of the states lies in shells that aren't named, such as most elements' outer s, or in no orbital, as between the atoms. Most metals' empty p shells aren't projected on, so their neighbours' counts and shares take in part of that weight.", "The d shell of La is wide enough to take in part of the neighbours' states, so its weight in the filled states and at the Fermi level can be too high.", "The f shell of La is empty in the free atom, so its count is mixed in from other states, and its weight in the filled states and at the Fermi level depends much on the projection.", "These states are calculated without spin–orbit coupling, which would split In 5p."], "caution": "The crystal's structure or ground state is in some doubt; see the notes after the results.", "structure": {"cell": {"a": 3.766, "c": 19.271}, "sites": [["La", "1a", 0, 0, 0], ["La", "2g", 0, 0, 0.1945], ["La", "2g", 0, 0, 0.3872], ["Zn", "2h", 0.5, 0.5, 0.0976], ["Zn", "2h", 0.5, 0.5, 0.2901], ["In", "1d", 0.5, 0.5, 0.5]], "relaxed_in": "r²SCAN", "starting_structure": "a calculated one from the Alexandria database"}, "values": {"filled_shells": {"La 5d": {"electrons_per_atom": 2.6, "centre_eV": -1.55, "lower_mark_eV": -4.4, "upper_mark_eV": -0.2}, "La 4f": {"electrons_per_atom": 0.1, "centre_eV": -0.92, "lower_mark_eV": -3.7, "upper_mark_eV": -0.1}, "Zn 3d": {"electrons_per_atom": 9.9, "centre_eV": -7.16, "lower_mark_eV": -7.2, "upper_mark_eV": -7.1}, "In 5s": {"electrons_per_atom": 1.2, "centre_eV": -5.24, "lower_mark_eV": -6.3, "upper_mark_eV": -3.2}, "In 5p": {"electrons_per_atom": 2.0, "centre_eV": -1.41, "lower_mark_eV": -3.8, "upper_mark_eV": -0.3}}, "states_at_the_fermi_level_per_eV_per_atom": 0.9, "mean_states_per_eV_per_atom_in_ranges_from_the_fermi_level": {"−1.5 to 0 eV": 0.85, "−0.3 to 0 eV": 1.03, "0 to 0.3 eV": 0.93, "0 to 1.5 eV": 1.03}, "shares_at_the_fermi_level_percent": {"La 5d": 69, "La 4f": 7, "In 5p": 6, "Zn 3d": 1, "In 5s": 1, "the rest": 17}, "states_at_the_fermi_level_per_eV_per_atom_of_its_element": {"La 5d": 1.24, "La 4f": 0.13, "Zn 3d": 0.017, "In 5s": 0.045, "In 5p": 0.54}}, "ground_state": {"method": "r²SCAN", "program": "our DFT code", "energy_above_hull_meV_per_atom": 12, "magnetic_order": "ferromagnetic", "kind_of_order_is_decided_in_this_method": false}, "notes_on_the_results": {"notes": ["Within 1.5 eV of the Fermi level the density of states, per eV and atom and averaged over about 0.1 eV, is highest (1.88) at +1.20 eV. Within 1.5 eV of the Fermi level it is lowest (0.32) at +0.60 eV.", "The remaining notes are on the crystal's structure and ground state.", "The magnetic order is undecided, since the lowest states are too close to rank with confidence. DFT often gives a metal weak moments that the real one lacks, so this one's may not be real."]}, "run_times": {"this_property": ["Our DFT code, r²SCAN single point with density of states (10 atoms, 300 k-points, 1,156-point k-mesh for the density of states, spin-polarised): 57 s on 16 vCPUs (AMD EPYC)."]}}